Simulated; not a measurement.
{"formula": "Ca5(BO3)3F", "space_group": "Cm", "property": "orbital make-up of the electronic states", "method": {"name": "r²SCAN, with Löwdin's projections of the states", "program": "our DFT code", "known_error": "In our tests on 61 crystals, our DFT code and VASP agreed within 0.05 eV on a centre and 1 point on a share nine times in ten, but another choice of orbitals often changes a share by 10 to 60% of itself, and typically moves a centre by 0.1 eV, or by 0.3 for an early metal's d and 0.7 for a metal's p."}, "notes": ["Our DFT code projects the states on free atoms' orbitals, made orthogonal by Löwdin's method, and our own script averages over energy, so counts and shares are approximate.", "A shell's centre is the mean energy of the middle 80% of its filled states, over all its element's atoms, and its marks are the means around their 10% and 90% points. Its count includes its share of the bonds, so a formally empty shell has one too.", "What a shell has below the lowest energy that is counted, as in the 2s bands of N, O and F, is left out, so its count can be short.", "Energies are from the valence-band top, and states are counted down to −12 eV. A shell may have gaps between its marks, so its centre is a mean and needn't be a level. Weight in a distant band can pull a mark far out, and the centre too.", "The shares of the highest filled and the lowest empty state are means over any states that are degenerate with them. Those within 0.3 eV can differ, since a flatter band nearby can outweigh that state.", "The empty d shell of Ca is projected on for the shares, and not for the counts.", "The d shell of Ca is wide enough to take in part of the neighbours' states, so its weight in the filled states can be too high.", "The remaining notes are on the crystal's structure and ground state.", "The gap in r²SCAN is typically 20 to 30% too narrow, by our tests."], "caution": "Some of these results are doubtful; see the notes after them.", "values": {"filled_shells": {"B 2p": {"electrons_per_atom": 1.1, "centre_eV": -4.06, "lower_mark_eV": -4.6, "upper_mark_eV": -3.3}, "O 2p": {"electrons_per_atom": 5.1, "centre_eV": -2.4, "lower_mark_eV": -5.0, "upper_mark_eV": -0.6}, "F 2p": {"electrons_per_atom": 5.8, "centre_eV": -4.12, "lower_mark_eV": -4.5, "upper_mark_eV": -3.8}}, "shares_within_0.3_eV_of_the_valence_band_top_percent": {"O 2p": 95, "Ca 3d": 4, "the rest": 1}, "shares_within_0.3_eV_of_the_conduction_band_bottom_percent": {"Ca 3d": 23, "O 2p": 3, "B 2p": 2, "the rest": 72}, "shares_of_the_highest_filled_state_percent": {"O 2p": 96, "Ca 3d": 2, "the rest": 1}, "shares_of_the_lowest_empty_state_percent": {"Ca 3d": 19, "B 2p": 1, "O 2p": 1, "the rest": 79}}, "structure": {"cell": {"a": 8.122, "b": 16.041, "c": 3.534, "beta": 100.77}, "sites": [["Ca", "2a", 0, 0, 0], ["Ca", "4b", 0.1121, 0.3823, 0.2932], ["Ca", "4b", 0.2351, 0.1783, 0.6358], ["B", "2a", 0.3542, 0, 0.6757], ["B", "4b", 0.4194, 0.304, 0.0494], ["O", "2a", 0.1823, 0, 0.587], ["O", "4b", 0.057, 0.1453, 0.0601], ["O", "4b", 0.264, 0.3272, 0.8474], ["O", "4b", 0.4321, 0.2282, 0.2367], ["O", "4b", 0.4413, 0.0742, 0.721], ["F", "2a", 0.7952, 0, 0.3927]], "relaxed_in": "r²SCAN", "starting_structure": "a measured one from the Crystallography Open Database"}, "ground_state": {"method": "r²SCAN", "program": "our DFT code", "energy_above_hull_meV_per_atom": 4, "magnetic_order": "none"}, "notes_on_the_results": {"notes": ["The rest of the states lies in shells that aren't named, such as most elements' outer s, or in no orbital, as between the atoms. At the conduction-band bottom it is so large that the named shells are a poor description. Most metals' empty p shells aren't projected on, so their neighbours' counts and shares take in part of that weight."]}, "run_times": {"this_property": ["Our DFT code, r²SCAN single point with density of states, 2 runs (18 atoms, 112 k-points, 1,024-point k-mesh for the density of states): 51 to 52 s each on 16 vCPUs (AMD EPYC).", "Of these, the runs added for the analysis of the shells used 14 vCPU-minutes.", "Of these, the runs added for the analysis of the band edges used 14 vCPU-minutes."]}}